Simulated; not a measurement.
{"formula": "Zr4FeRu3", "space_group": "P4/mmm", "property": "magnetic ground state among collinear orders", "method": {"name": "r²SCAN", "program": "dft", "known_error": "On metals of V to Ni other than oxides and halides in our tests, it told rightly whether a magnet has a net moment or is an antiferromagnet in 82 of 96, made strong magnets' net moments 14% too large on average, and gave moments to 13 of 22 that have no magnetic order. Its competing phases and elements may have used any of our builds. Put on one zero, their energies agreed within 0.13 meV per atom in nine of ten, but about one magnetic run in fifty ended in another state."}, "notes": ["The moments are spins alone, and a site's is that within a sphere whose radius is about 0.4 of its atom's shortest bond.", "A label such as Zr1 counts that element's sites, in the structure's order.", "r²SCAN puts the magnetic metals Cr, Fe and Co too low in energy beside many of their compounds, so one that has been made can seem unstable, most of all where that element is among its competing phases.", "Plain r²SCAN's moments in the antiferromagnetic metals that we tested were about right where the measured ones are large, but 1 to 2 μB too high where those are about 2 μB or less. Plain r²SCAN also gives moments, small or large, to many metals that have no magnetic order."], "caution": "Some of these results are doubtful; see the notes after them.", "structure": {"cell": {"a": 3.245, "c": 12.959}, "sites": [["Zr", "2g", 0, 0, 0.1205], ["Zr", "2g", 0, 0, 0.3733], ["Fe", "1c", 0.5, 0.5, 0], ["Ru", "1d", 0.5, 0.5, 0.5], ["Ru", "2h", 0.5, 0.5, 0.2488]], "relaxed_in": "r²SCAN", "starting_structure": "a calculated one from the Alexandria database"}, "values": {"magnetic_order": "antiferromagnetic", "kind_of_order_is_decided_in_this_method": false, "net_moment_μB_per_formula_unit": 0.0, "site_moments_μB": {"Zr1": [0.24, -0.24], "Fe": [1.49, -1.49]}, "list_of_orders": [{"order": "the ground state's order (spins opposed in none of the Fe–Fe pairs at 3.25 Å and all at 12.94 Å)", "energy_meV_per_magnetic_atom": -2.1}, {"order": "parallel spins", "energy_meV_per_magnetic_atom": 0}, {"order": "spins opposed in none of the Fe–Fe pairs at 3.25 Å and half at 12.94 Å", "energy_meV_per_magnetic_atom": 0.1}, {"order": "spins opposed in half of the Fe–Fe pairs at 3.25 Å and all at 12.94 Å", "energy_meV_per_magnetic_atom": 56}, {"order": "spins opposed in all of the Fe–Fe pairs at 3.25 Å and all at 12.94 Å (1.0 μB on Fe)", "energy_meV_per_magnetic_atom": 135}]}, "ground_state": {"method": "r²SCAN", "program": "dft", "energy_above_hull_meV_per_atom": 28}, "notes_on_the_results": {"notes": ["By their coarse meshes of k-points, the list's energies can be several meV off.", "The magnetic order is undecided, since the lowest states are too close to rank with confidence. One of them has a net moment of 0.4 μB per formula unit, and the values are for another. Spins are parallel out to 11.70 Å, and opposed in all of the Fe–Fe pairs at 12.96 Å and in none at 12.98 Å. The spins form alternating (001) layers, 13.0 Å apart.", "This is the lowest state found from 14 collinear starts. The list's distances and energies, per Fe, are from rougher runs with fewer k-points, on the structure relaxed from parallel spins. With the two compared states relaxed and with the full k-points, this state lies 3.3 meV per Fe below parallel spins. The list leaves out further states, from +58 up."]}}